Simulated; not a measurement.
{"formula": "Cd(CH4N2S)2(SCN)2", "space_group": "P-1", "property": "lattice thermal conductivity", "of": {"temperature_K": 600}, "method": {"name": "the phonons' Boltzmann equation with three-phonon, four-phonon and isotope scattering, and wave-like tunnelling between branches, on forces from r²SCAN+rVV10", "program": "The DFT code, phono3py 4.13 and FourPhonon 1.3, with our own scripts for the force constants", "known_error": "In our tests near 300 K, some in PBEsol, crystals that were too anharmonic for this method or had imaginary modes came out at 0.3 to 4 times the measured value."}, "notes": ["An element's sites are numbered in the order in which the structure lists them.", "Wavevectors q are in the reciprocal axes of the conventional cell.", "The remaining notes are on the crystal's structure and ground state.", "The gap in r²SCAN+rVV10 is typically 20 to 30% too narrow, by our tests."], "caution": "Some of these results are doubtful; see the notes after them.", "structure": {"cell": {"a": 3.998, "b": 7.496, "c": 10.043, "alpha": 84.97, "beta": 80.49, "gamma": 77.17}, "sites": [["Cd", "1a", 0, 0, 0], ["C", "2i", 0.1022, 0.8257, 0.3099], ["C", "2i", 0.2326, 0.3107, 0.1927], ["N", "2i", 0.0348, 0.0872, 0.7773], ["N", "2i", 0.0279, 0.5462, 0.7868], ["N", "2i", 0.364, 0.216, 0.2959], ["H", "2i", 0.1279, 0.5029, 0.6929], ["H", "2i", 0.1229, 0.4707, 0.8665], ["H", "2i", 0.2489, 0.2432, 0.3921], ["H", "2i", 0.4409, 0.8965, 0.72], ["S", "2i", 0.2825, 0.7063, 0.431], ["S", "2i", 0.3946, 0.2527, 0.0272]], "relaxed_in": "r²SCAN+rVV10", "starting_structure": "a measured one from the Crystallography Open Database"}, "values": {"conductivity_W_per_m_K": null}, "ground_state": {"method": "r²SCAN+rVV10", "program": "dft", "energy_above_hull_meV_per_atom": 86, "magnetic_order": "none"}, "notes_on_the_results": {"notes": ["The conductivity isn't settled, since at 600 K the calculated widths of its phonons are on average 66.8% of their frequencies, counting none as over 100%, and we trust this perturbation theory only up to 8%. Without four-phonon scattering, whose calculated rates are unsure once they are so high, the mean width would be 8.2%. The fitted force constants give no imaginary phonon.", "Much of the heat would pass by tunnelling between modes, which this method overestimates in a crystal of weakly bound layers, chains or molecules. The solution itself came to 2.02 W/(m K), as a mean over directions. That and the figures below may be far off, and count as no values. In our tests, crystals that were too anharmonic mostly came out at 0.4 to 0.9 times their measured conductivities, but CuI at 4 times. The force constants were fitted to the forces in 142 randomly displaced supercells, with Born charges found by perturbation theory with r²SCAN.", "By direction, the solution came to 1.15 W/(m K) along a, 1.28 along b and 3.06 along c, and its principal values are 0.19, 2.43 and 3.44. The lowest lies 37° from a. The lowest isn't settled, since much of it is tunnelling between modes, which this method overestimates across weakly bound layers or chains. The middle principal value, 2.43, may be too high, since 98% of it is tunnelling between modes, which this method overestimates across weakly bound chains or molecules.", "The heat capacity is 2.34 MJ/(m³ K). In displacements as large as classical thermal motion's, the cubic forces are 23% of the harmonic ones. The strongest bonds set that figure, which says little of a loosely held atom. Over all the modes, most of which carry little heat, the phonons' widths are on average 66.8% of their frequencies, and would be 8.2% without four-phonon scattering. Four-phonon collisions make 71% of the scattering of those that carry the heat.", "Half of the heat is carried by phonons below 31 cm⁻¹, and nine tenths below 110, in a spectrum that reaches 3555 and whose widest gap runs from 2118 to 3344. Half is carried by free paths of over 1.7 nm, in modes that hold 0.27% of the heat capacity. Half is carried by phonons that are faster than 2.2 km/s, and half by those that live longer than 0.79 ps. These medians follow whichever modes still carry the heat, so more scattering can raise them.", "By frequency, in steps of 20 cm⁻¹ from zero, the shares of the heat are 25, 46, 10, 4, 4, 3, 2, 1 and 1%, with 4% above 180. By branch, counted from the lowest at each wavevector, the first 6 carry 24, 32, 22, 4, 2 and 2%, and the other 63 together 15%.", "These are the 8 modes with the largest shares of the heat on this mesh of 275 wavevectors, each with its number of equivalent wavevectors, its frequency, speed and lifetime, and their joint share: branch 3 at q = (0, 0, 1/5), ×2, 29 cm⁻¹, 4.1 km/s, 1.7 ps, 7.5%; branch 2 at q = (0, 0, 1/5), ×2, 17 cm⁻¹, 2.4 km/s, 4.0 ps, 6.1%; branch 2 at q = (1/11, 0, 0), ×2, 20 cm⁻¹, 2.8 km/s, 2.5 ps, 6.1%; branch 3 at q = (1/11, 0, 0), ×2, 31 cm⁻¹, 4.0 km/s, 0.81 ps, 4.1%; branch 1 at q = (1/11, 1/5, 0), ×2, 17 cm⁻¹, 2.1 km/s, 2.3 ps, 3.4%; branch 1 at q = (1/11, 0, 0), ×2, 16 cm⁻¹, 2.4 km/s, 1.7 ps, 3.2%; branch 3 at q = (1/11, 1/5, 0), ×2, 34 cm⁻¹, 2.8 km/s, 1.1 ps, 3.1%; branch 2 at q = (1/11, 1/5, 0), ×2, 21 cm⁻¹, 2.1 km/s, 1.9 ps, 2.8%. The modes nearest Γ also stand for the longer waves that the mesh misses, so their shares, and those of the lowest frequencies, depend on the mesh. The four-phonon rates are sampled at random, so the lifetime and share of a mode that is scattered mostly that way can be far off.", "It would be 13% higher without four-phonon scattering, the same with one isotope of each element, and the same by relaxation times. Tunnelling between modes gives 97% of it, or 2.0 W/(m K), which is left out of the shares of the heat above. In grains of 100 nm, whose walls scatter every phonon, it is 2.02 W/(m K), or 100% as much. That includes 2.0 W/(m K) of tunnelling, which was calculated again with the walls' scattering added to the modes' widths. Of the heat in those grains, tunnelling aside, half is carried below 31 cm⁻¹ and nine tenths below 113, and the lowest three branches carry 77%. Tunnelling isn't calculated again for the mean values without four-phonon scattering and with one isotope of each element, but is held at 2.0 W/(m K).", "By the fitted force constants, the lowest optical mode at Γ is 42 cm⁻¹, with 42% of its kinetic energy on Cd, 40% on S (33% on S1) and 10% on N; and the lowest mode of the waves that double the cell, at q = (0, 0, 1/2), is 20 cm⁻¹, with 53% of its kinetic energy on Cd, 26% on S (24% on S2) and 13% on N. Under 40 cm⁻¹ the fit can be off by tens of cm⁻¹, and can hide a weak instability. A mode can be low because its atoms are heavy, so these shares needn't show which atom is held most loosely.", "At 600 K its phonons are strongly damped. Heat then also shifts their frequencies, which is left out, and can change the value by a third or more. The widths and the four-phonon share may be too high, and the conductivity too low, since the crystal has stiff bonds, with phonons up to 3555 cm⁻¹, and where such bonds swing, as in a molecular ion, this method can overstate four-phonon scattering. Hydrogen's zero-point motion is large, and its effect on the force constants is left out. In our test, r²SCAN gave LiH 1.5 times its measured conductivity, and NaH 3 times a pressed pellet's.", "In its harmonic spectrum, by frozen waves, a mode at Γ or on the zone's boundary is too soft, beside the calculation's noise, to be sure of its frequency or that it's real."]}, "run_times": {"this_property": ["Drawing of randomly displaced supercells: 5 s on 4 vCPUs (AMD EPYC).", "r²SCAN+rVV10 single point, 146 runs: from 4 s (69 atoms, 3 k-points) to 28 s (115 atoms, 4 k-points) on 16 vCPUs, summing to 26 min.", "r²SCAN DFPT permittivity and Born charges with their ground state (23 atoms, 30 k-points, further k-points of its own for the field's response): 14 s on 16 vCPUs (Intel Xeon).", "phono3py and FourPhonon, phonon Boltzmann transport with three-phonon scattering and randomly sampled four-phonon processes, after a fit of force constants to given forces (23 atoms, 275 three-phonon q-points): 16 min on 16 vCPUs (AMD EPYC).", "Together these used 11 vCPU-hours."]}}